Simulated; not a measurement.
{"formula": "AgNiBr4", "space_group": "P2/m", "property": "magnetic ground state among collinear orders", "method": {"name": "r²SCAN+U+rVV10 (U = 2.4 eV on Ni)", "program": "dft", "known_error": "On oxides and halides with a U in our tests, it told rightly whether a magnet has a net moment or is an antiferromagnet in 158 of 184, missed measured ordered moments by 0.3 μB on average, and gave an order to 10 of 11 that really have none. Its competing phases and elements may have used any of our builds. Put on one zero, their energies agreed within 0.13 meV per atom in nine of ten, but about one magnetic run in fifty ended in another state."}, "notes": ["The moments are spins alone, and a site's is that within a sphere whose radius is about 0.4 of its atom's shortest bond.", "A label such as Br1 counts that element's sites, in the structure's order.", "Moments that are too large can reverse the polarisation's sign, as they do in iron."], "caution": "Some of these results are doubtful; see the notes after them.", "structure": {"cell": {"a": 6.641, "b": 3.736, "c": 6.511, "beta": 110.46}, "sites": [["Ag", "1a", 0, 0, 0], ["Ni", "1e", 0.5, 0.5, 0], ["Br", "2m", 0.2674, 0, 0.7612], ["Br", "2n", 0.2746, 0.5, 0.2478]], "relaxed_in": "r²SCAN+U+rVV10 (U = 2.4 eV on Ni)", "starting_structure": "a calculated one from the Alexandria database"}, "values": {"magnetic_order": "ferromagnetic", "kind_of_order_is_decided_in_this_method": false, "net_moment_μB_per_formula_unit": 3.0, "magnetisation_T": 0.23, "site_moments_μB": {"Ag": 0.28, "Ni": 1.64, "Br1": 0.18, "Br2": 0.24}, "spin_polarisation_at_fermi_level_percent": -87, "list_of_orders": [{"order": "parallel spins", "energy_meV_per_magnetic_atom": 0}, {"order": "spins opposed in none of the Ni–Ni pairs at 3.74 Å, all at 6.50 Å and none at 6.64 Å", "energy_meV_per_magnetic_atom": 4.8}, {"order": "spins opposed in all of the Ni–Ni pairs at 3.74 Å, none at 6.50 Å and all at 6.64 Å", "energy_meV_per_magnetic_atom": 26}, {"order": "spins opposed in half of the Ni–Ni pairs at 3.74 Å, none at 6.50 Å and half at 6.64 Å", "energy_meV_per_magnetic_atom": 33}]}, "ground_state": {"method": "r²SCAN+U+rVV10", "program": "dft", "energy_above_hull_meV_per_atom": 35}, "notes_on_the_results": {"notes": ["By their coarse meshes of k-points, the list's energies can be several meV off.", "The polarisation is averaged over about 0.1 eV, and is negative since it favours the minority spin.", "The magnetic order is undecided, since the lowest states are too close to rank with confidence. One of them has opposed spins and no net moment, and the values are for another.", "This is the lowest state found from 19 collinear starts. The list's distances and energies, per Ni, are from rougher runs with fewer k-points, on the structure relaxed from parallel spins. With the two compared states relaxed and with the full k-points, the best other state lies 0.3 meV per Ni higher. The list leaves out further states, from +33 up.", "The electrons with a U may settle in several states, and this is the lowest that a search found in this cell.", "The majority spin has a gap of 4.02 eV, with the Fermi level within 0.05 eV of its lower edge.", "The crystal comes out as a metal with its U, which suits insulators: a U favours moments, and an order of charges or orbitals that would open a gap can be missed."]}}